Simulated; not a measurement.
{"formula": "FeCr2IrO8", "space_group": "Cmmm", "property": "Mössbauer parameters", "of": {"nucleus": "193Ir"}, "method": {"name": "r²SCAN", "program": "dft", "known_error": "These runs use the DFT code's usual PAW data, as the ground state did."}, "notes": ["The hyperfine field rests on the calculated magnetic order, leaves out its orbital and dipolar parts, which can be as large, and isn't given as a value. It has hardly been tested at this nucleus, and may be several times off.", "Spin–orbit coupling is left out, which can move the gradients at and beside Ir. In our tests it moved some heavy elements' by next to nothing, and Bi's in Bi₂Se₃ by over half.", "The gradients are those of the magnetic state, whose order, uneven filling of the orbitals or slight distortion can give a site a gradient or an asymmetry that the structure's symmetry forbids.", "The gradient at Ir depends on how its open d shell is filled, which spin–orbit coupling, left out here, can change. In our tests on four salts of Fe with nearly degenerate d orbitals, the splittings were mostly 1.6 to 3 times too large.", "The remaining notes are on the crystal's structure and ground state.", "The magnetic orders were compared without spin–orbit coupling, which is strong on Ir, and can change which is lowest.", "r²SCAN+U can choose the wrong magnetic order, or give one to a crystal that really has none."], "caution": "Some of these results are doubtful; see the notes after them.", "values": {"sites": {"Ir": {"isomer_shift_mm_per_s": -0.08, "quadrupole_splitting_mm_per_s": -2.63, "Vzz_1e21_V_per_m2": -15.6, "asymmetry": 0.77, "Vzz_axis": "along c", "contact_hyperfine_field_T": null}}}, "structure": {"cell": {"a": 6.337, "b": 6.371, "c": 5.968}, "sites": [["Fe", "2a", 0, 0, 0], ["Cr", "4l", 0, 0.5, 0.2448], ["Ir", "2d", 0, 0, 0.5], ["O", "4g", 0.3093, 0, 0], ["O", "4h", 0.3037, 0, 0.5], ["O", "8n", 0, 0.2035, 0.2582]], "relaxed_in": "r²SCAN+U (U = 2.5 eV on Fe and 1 eV on Cr)", "starting_structure": "a calculated one from the Alexandria database"}, "ground_state": {"method": "r²SCAN+U", "program": "dft", "energy_above_hull_meV_per_atom": 40, "magnetic_order": "ferrimagnetic"}, "notes_on_the_results": {"notes": ["The parameters are for atoms at rest. Velocities are for the γ ray of 73 keV. They are calculated without the U, on the structure and in the magnetic order that r²SCAN+U gave. The splitting has the sign of eQVzz, for the ground level's tabulated quadrupole moment Q of +751 mb (Stone, IAEA, INDC(NDS)-0833, 2021).", "At Ir the calculation gives a contact hyperfine field of +57.5 T, counted as positive along the crystal's net spin moment.", "By Löwdin's projections in the DFT code, Ir's d orbitals hold 6.79 electrons, and dxy + dx²−y² − (dxz + dyz)/2 − dz² is −0.14, with z along the axis of Vzz. These counts move charge from anions to cations, so they compare only between sites with like neighbours, and to about 0.03 electron. A positive imbalance makes Vzz more positive, but uneven p orbitals, which aren't counted, often outweigh it.", "The isomer shift is against Ir metal, from the density at the nucleus by a straight line that is fitted to the measured shifts of 7 sites. So few sites make the known error itself unsure, and five of them are complex ions, which we calculated in salts of our own choice.", "By the DFT code in r²SCAN the crystal is a metal, with moments of up to 1.89 μB, so these values are of another state than the DFT code's in r²SCAN+U.", "The remaining notes are on the crystal's structure and ground state.", "The electrons with a U may settle in several states, and this is the lowest that a search found in this cell.", "The crystal comes out as a metal with its U, which suits insulators: a U favours moments, and an order of charges or orbitals that would open a gap can be missed."]}, "run_times": {"this_property": ["r²SCAN single point with electric field gradients (12 atoms, 1,536 k-points, spin-polarised): 75 s on 16 vCPUs (Intel Xeon).", "r²SCAN single point with electric field gradients on a coarser k-mesh as a check (12 atoms, 720 k-points, spin-polarised): 1.8 min on 4 vCPUs (Intel Xeon).", "r²SCAN single point (12 atoms, 72 k-points, spin-polarised): 25 s on 4 vCPUs (AMD EPYC).", "r²SCAN single point, 2 runs (12 atoms, 720 k-points, spin-polarised): 34 to 36 s each on 16 vCPUs (AMD EPYC).", "Together these used 48 vCPU-minutes."]}}